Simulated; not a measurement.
{"formula": "Sr3FeScO6", "space_group": "R-3c", "property": "refractive index and optical absorption", "method": {"name": "r²SCAN+U by independent particles, moved to HSE06's gap, without excitons, local fields, phonons or spin–orbit coupling", "program": "dft", "known_error": "We have no test on magnets, and in our tests on 54 other crystals with direct gaps over 1.2 eV, it missed the refractive index measured below the gap by 3% on average."}, "notes": ["In a magnet one shift for all transitions is crude, and those within an ion's own shell, which colour many such crystals, are missing.", "The onsets share the error of HSE06's gap. In our tests on 44 magnetic insulators of 3d metals, HSE06 missed the measured gap, mostly an edge of absorption, by 0.7 eV on average, and was usually too wide.", "The remaining notes are on the crystal's structure and ground state.", "In our tests on oxides, the gap in r²SCAN with a U missed measured ones by 0.5 eV on average, and was about as often too wide as too narrow.", "r²SCAN+U can choose the wrong magnetic order, or give one to a crystal that really has none."], "values": {"refractive_index_at_long_wavelengths": 1.97, "electronic_permittivity": 3.86, "refractive_index_at_589_nm": 2.01, "refractive_index_at_589_nm_by_polarisation": {"across c": 1.97, "along c": 2.09}, "birefringence_at_long_wavelengths": 0.101, "birefringence_at_589_nm": 0.116, "abbe_number": 27, "onset_of_direct_absorption_at_1_per_μm_eV": 3.7, "onset_above_band_gap_eV": 0.28, "onset_of_direct_absorption_at_10_per_μm_eV": 4.3, "direct_absorption_at_589_nm_per_μm": 0, "efficiency_of_an_ideal_solar_cell_0.5_μm_thick_by_direct_absorption_percent": 0.8}, "structure": {"cell": {"a": 9.741, "c": 10.996}, "sites": [["Sr", "18e", 0.3661, 0, 0.25], ["Fe", "6b", 0, 0, 0], ["Sc", "6a", 0, 0, 0.25], ["O", "36f", 0.02, 0.1714, 0.3828]], "relaxed_in": "r²SCAN+U (U = 2.5 eV on Fe)", "starting_structure": "a guess, made by putting other elements into another crystal's structure, and relaxing or resizing it with learned potentials"}, "ground_state": {"method": "r²SCAN+U", "program": "dft", "energy_above_hull_meV_per_atom": 11, "magnetic_order": "antiferromagnetic"}, "notes_on_the_results": {"notes": ["Every transition is moved up by 1.02 eV, which makes the least direct gap 3.42 eV, as in HSE06. That is also its band gap, to within 0.02 eV.", "The transition across r²SCAN+U's least direct gap is forbidden or nearly so: its Kane energy 2|p|²/m is under 0.01 eV. The first transition at that point whose mean Kane energy is 1 eV or more lies 2.85 eV higher.", "Some polarisation reaches 1 per μm at 3.45 eV, and at 3.74 eV all of them do, a spread of 0.29 eV. By axis, it is first reached at 3.45 eV across c and 3.74 eV along c. In between, the strongest absorption falls back to 0.07 per μm, at 3.64 eV.", "Up to 10 eV, the mean ε₂, smoothed by 0.1 eV, has peaks of 0.28 at 3.9 eV, 1.6 at 5.0 eV, 3.4 at 6.1 eV and 3.4 at 7.1 eV."]}, "run_times": {"this_property": ["HSE06 single point with band energies (44 atoms, 16 k-points, bands at 3 k-points, spin-polarised): 2.2 min on 32 vCPUs (AMD EPYC).", "r²SCAN+U single point with independent-particle optics (44 atoms, 4×4×4 k-mesh, 416 bands, k·p interpolation between the k-points, spin-polarised): 3.6 min on 16 vCPUs (AMD EPYC).", "r²SCAN+U single point with independent-particle optics (44 atoms, 4×4×4 k-mesh, 1 k-point for the optics, 162 empty bands, spin-polarised): 77 s on 16 vCPUs (AMD EPYC).", "Together these used 2.5 vCPU-hours."]}}